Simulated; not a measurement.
{"formula": "SiSe2", "space_group": "I4/mcm", "property": "doping limits", "method": {"name": "r²SCAN+rVV10 supercells of the charged native defects, at one k-point, corrected for their size, and set against HSE06's band edges", "program": "VASP 6.6.1, with our DFT code for the band edges and the permittivity, and pydefect 0.10.1 for the correction", "known_error": "Where two crystals' limits differed by 0.75 eV or more, the one with the lower value had reached the higher measured carrier density in 26 of 26 p-type pairs, mostly against three oxides, and 36 of 47 n-type ones, and in wide gaps the limits can be too hopeful by 0.7 eV or more."}, "notes": ["The limits are from vacancies of Si and Se; interstitial Si and Se; the antisites Se on Si and Si on Se. Net charges are in brackets, with any spin. With its electrons paired, each is taken at its usual charges. Unpaired electrons are tried where one of those states has a level for them. A listed state needn't be the defect's stable one anywhere in the gap, and at a high charge may include carriers that the host traps beside it. The supercell has 48 atoms, and its images lie 11.8 Å apart. There, at one mean-value k-point, away from Γ, VASP relaxed 15 defect structures with PBEsol, and then, with r²SCAN+rVV10, each defect's best at each charge that it held. A relaxation stops, often at its first step in the second functional, once it is predicted to gain under 4 meV more in the first or 8 meV in the second, and that gain is counted. One that runs out of steps may have up to 50 meV left. The size correction (after Kumagai and Oba) uses a static permittivity of 4.2 to 9.0 by axis.", "A limit is the Fermi level at which the first of these native defects costs nothing, and says nothing of whether a dopant dissolves or is shallow.", "The remaining notes are on the crystal's structure and ground state.", "The gap in r²SCAN+rVV10 is typically 20 to 30% too narrow, by our tests."], "caution": "Some of these results are doubtful; see the notes after them.", "values": {"host_band_gap_eV": 2.5, "p_type_limit_above_valence_band_eV": -1.07, "n_type_limit_below_conduction_band_eV": null, "growth_for_these_limits": "the best for each doping"}, "structure": {"cell": {"a": 7.822, "c": 5.91}, "sites": [["Si", "4b", 0, 0.5, 0.25], ["Se", "8h", 0.1573, 0.6573, 0]], "relaxed_in": "r²SCAN+rVV10", "starting_structure": "a calculated one from the Materials Project"}, "ground_state": {"method": "r²SCAN+rVV10", "program": "our DFT code", "energy_above_hull_meV_per_atom": 30, "magnetic_order": "none"}, "notes_on_the_results": {"notes": ["Aligned by the mean electrostatic potential, HSE06's valence-band top lies 0.35 eV below r²SCAN+rVV10's, and its conduction-band bottom 0.25 eV above r²SCAN+rVV10's, whose gap is 1.90 eV with the supercell's settings. The chemical potentials are bounded by the crystal's competing phases, calculated in our DFT code with r²SCAN+rVV10 at 0 K. Any lower form of its own formula is ignored.", "p-type limit: −1.07 eV, counted from the valence-band top into the gap, and so inside the band. Only with the Fermi level there would interstitial Si (2+) cost nothing. This is in the growth that favours p-type doping most, with chemical potentials, counted from the elements at 0 K, of −1.42 eV for Si and 0.00 eV for Se, in equilibrium with elemental Se.", "In that growth, with the Fermi level at the valence-band top, the formation energies, in the order in which the donors would pin it, are 2.15 eV for interstitial Si (2+) and 2.76 eV for interstitial Si (+, spin 1/2). Interstitial Si (2+) has 5 Se at 2.67 to 3.18 Å.", "n-type limit: not settled, since the whole cell rearranged around interstitial Se (2−), which might pin first. The structures that did settle put it at −1.02 eV or more, counted from the conduction-band bottom into the gap. Only with the Fermi level at that value would the Se vacancy (2−) and the Si vacancy (3−, spin 1/2) cost nothing. This is with chemical potentials, counted from the elements at 0 K, of 0.00 eV for Si and −0.71 eV for Se.", "In that growth, with the Fermi level at the conduction-band bottom, the formation energies, in the order in which the acceptors would pin it, are 2.05 eV for the Se vacancy (2−), 3.07 eV for the Si vacancy (3−, spin 1/2), 4.19 eV for the Si vacancy (4−), 2.41 eV for Si on Se (2−), 1.47 eV for the Se vacancy (−, spin 1/2) and 1.63 eV for Si on Se (−, spin 1/2). Where a defect costs more at a greater charge, by these energies it never takes that charge with the Fermi level in the gap. Around the Se vacancy (2−), its 2 nearest Si (at first 2.28 Å away) move about 0.4 Å inwards.", "HSE06 often falls short in a gap this wide. DD-RSH-CAM, a hybrid whose exact exchange follows the crystal's screening in r²SCAN, puts the band edges 3.3 eV apart, by our DFT code and without spin–orbit coupling. With its edges in place of HSE06's, the same defects would give a p-type limit of −0.64 eV. In our tests on four oxides and nitrides, published n-type limits lay within about 0.2 eV of DD-RSH-CAM's, and three p-type ones between the two hybrids'.", "The Se vacancy (2+), the Se vacancy (+), interstitial Si (4+), interstitial Si (3+), Se on Si (2+) and Se on Si (+) are left out, since each doesn't hold that charge here, and takes electrons from the valence band or from distant atoms. Whether a defect holds a charge was tested only in PBEsol or r²SCAN, so a state that is left out might be held with the Fermi level between r²SCAN's band edge and HSE06's. The p-type limit lies beyond r²SCAN's own band edge, so such a state could pin the Fermi level sooner. Far inside a band, a charge state that wasn't calculated can form first. So may one that the defect doesn't hold at the band's edge. Such a limit can therefore be too hopeful, by up to about 1 eV.", "The remaining notes are on the crystal's structure and ground state.", "The crystal lies 30 meV per atom above another structure of this formula, one built by analogy with a form of SiS₂, in space group P2_1/c, whose strongest bonds, judged by their lengths, form layers."]}, "run_times": {"this_property": ["Our DFT code, r²SCAN single point, 2 runs (6 atoms): 5 s (45 k-points) and 7 s (256 k-points) on 4 vCPUs (AMD EPYC).", "Our DFT code, r²SCAN single point with band energies, 3 runs (6 atoms, 45 k-points): from 5 s (bands at 25 k-points) to 10 s (bands at 60 k-points) on 4 vCPUs (AMD EPYC), summing to 22 s.", "Our DFT code, HSE06 single point with band energies (6 atoms, 45 k-points, bands at 3 k-points): 19 s on 16 vCPUs (Intel Xeon).", "Our DFT code, r²SCAN single point with band energies (6 atoms, 5×5×5 k-mesh, bands at 4 k-points): 5 s on 4 vCPUs (Intel Xeon).", "Our DFT code, r²SCAN DFPT Γ-point phonons, permittivity and Born charges with their ground state (6 atoms, 96 k-points, further k-points of its own for the field's response): 21 s on 16 vCPUs (Intel Xeon).", "pydefect, finite-size charge corrections, 23 runs: 2 to 3 s each on 4 vCPUs (Intel Xeon), summing to 51 s.", "Our DFT code, r²SCAN DFPT permittivity and Born charges with their ground state (6 atoms, 96 k-points, further k-points of its own for the field's response): 28 s on 4 vCPUs (AMD EPYC).", "Our DFT code, RPA@r²SCAN dielectric matrix at one q-point with its ground state (6 atoms, 3 k-points, 754 empty bands, 150 eV screening cutoff): 6 s on 16 vCPUs (AMD EPYC).", "Our DFT code, DD-RSH-CAM single point (6 atoms, 45 k-points): 10 s on 16 vCPUs (AMD EPYC).", "Our DFT code, DD-RSH-CAM's screened stand-in single point with band energies (6 atoms, 45 k-points, bands at 3 k-points): 21 s on 16 vCPUs (AMD EPYC).", "Its runs, timed or not, include those on the perfect crystal, and any on an element, but not those behind its hull of competing phases."]}}